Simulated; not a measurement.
{"property": "migration barrier, by several methods", "host": "SnO", "host_structure": "tetragonal", "defect": "interstitial H", "charge": 1, "unpaired_electrons": 0, "definition": "The highest point of the lowest path that was found on which the guest can travel without end in at least one direction, counted from the defect's lowest form (a form is a relaxed local minimum), at a fixed charge and spin. As for diffusion in equilibrium, the path needn't pass through that form, though a guest that starts there has to get out of it first. The guest may take a host atom's site while that atom stays beside it (within 3.3 Å for the lowest form, unless the path has a lower one, and about 4.7 Å on the way, or 0.3 Å more in the larger cell). It leaves out the energy to form the defect, and any trapping at others. That path is r²SCAN's, for travel within the (0 0 1) plane. A rough first look in r²SCAN tried the charges +1 and −1. This one was taken as the lowest of those over part of the gap. It needn't be the stable one at a given Fermi level.", "in_every_method": "The structures are r²SCAN's, in fixed supercells on the host's r²SCAN lattice, and the other methods' values are at those. A method shares the doubts of those that it builds on. There is no zero-point, thermal or spin–orbit term, and the two functionals have no added dispersion term. The values are for supercells with no spin polarisation, and a state with opposite moments on two parts of the defect can be lower. A charged cell has a uniform background, and no correction, which would nearly cancel in a barrier.", "check_against_measurements": "The only measured barriers of interstitials in oxides were of H, Li and He in TiO₂, SnO₂ and In₂O₃. The methods agreed far better with each other than with those. The search can miss a lower form or path, which no later method would mend, and a measured barrier can include trapping or be along a harder direction.", "methods": [{"method": "r²SCAN", "program": "dft", "how": "Plane-wave PAW DFT, on the host's r²SCAN lattice, with the supercell fixed and all atoms free. Forms were relaxed from many starts and joined by climbing-image elastic bands, in r²SCAN at 420 eV, in 64 sites with one mean-value k-point. The search then went on from its low forms and hops in 216 sites with one mean-value k-point. In all it took 88 relaxations and 57 bands in r²SCAN. r²SCAN's barrier is from single points on the deciding structures, at 520 eV with 2×2×2 k-points. Those runs were made earlier, and aren't among the times below.", "known_error": "It missed 5 measured barriers in oxides by 0.42 eV on average (at worst 1.16 too low).", "barrier_eV": 0.4}, {"method": "HSE06", "program": "dft", "how": "r²SCAN's value, plus the change from r²SCAN to HSE06 in self-consistent single points, in 64 sites at 520 eV with one mean-value k-point.", "known_error": "It missed 5 measured barriers in oxides by 0.44 eV on average (at worst 1.17 too low).", "barrier_eV": 0.43}, {"method": "RPA+ on r²SCAN's orbitals", "program": "dft", "how": "r²SCAN's value, plus the change from r²SCAN to exact exchange with random-phase correlation and a local short-range correction, evaluated once on r²SCAN's orbitals. That is for the whole cell of 64 sites at 500 eV, without the cores' correlation, at the one k-point (½, ½, 0).", "known_error": "It missed 5 measured barriers in oxides by 0.47 eV on average (at worst 1.16 too low). Another k-point moved its change by up to 0.24 eV in a test with a small gap, and by 0.03 or less in four others.", "barrier_eV": 0.52, "each_run_with_its_scf": ["17.7 minutes on 32 vCPUs, with 20 GiB", "17.0 minutes on 32 vCPUs, with 20 GiB"]}, {"method": "RPA+ on HSE06's orbitals", "program": "dft", "how": "HSE06's value, plus the change from HSE06 to exact exchange with random-phase correlation and a local short-range correction, evaluated once on HSE06's orbitals. That is for the whole cell of 64 sites at 500 eV, without the cores' correlation, at the one k-point (½, ½, 0).", "known_error": "It missed 5 measured barriers in oxides by 0.47 eV on average (at worst 1.16 too low). Other k-points moved its change by up to 0.05 eV in five hops in Si and Ge.", "barrier_eV": 0.5, "each_run_with_its_scf": ["21.9 minutes on 32 vCPUs, with 32 GiB", "26.2 minutes on 32 vCPUs, with 32 GiB"]}, {"method": "CCSD(T) embedded in RPA+", "program": "dft", "how": "The value in RPA+ on HSE06's orbitals, plus the change when coupled cluster with singles, doubles and perturbative triples replaces it for 64 electrons on and around 1 H, 2 O and 4 Sn, in the same cell and at the same k-point. It keeps about 8 to 11 virtual natural orbitals for each occupied one, with an MP2 correction for more. The rest of the crystal stays in RPA+.", "known_error": "It missed 5 measured barriers in oxides by 0.46 eV on average (at worst 1.13 too low). A larger region or more virtual orbitals moved it by up to 0.03 eV in five simple closed-shell hops.", "barrier_eV": 0.49, "each_run_with_its_scf_and_rpa": ["50.6 minutes on 32 vCPUs, with 39 GiB", "53.0 minutes on 32 vCPUs, with 39 GiB"]}], "warnings_in_those_runs": {"correlation_precision": "With these settings, the correlated method runs partly below double precision."}, "structures": {"about": "r²SCAN's places in the smaller cell, in Å, of the atoms near the change, at the minimum and then at the saddle, where like atoms are paired by nearness. The saddle needn't lie beside the minimum, so the arrows needn't show a single hop, and an atom's periodic image may be nearer to the guest than the place that is shown. A star marks CCSD(T)'s region.", "unit_cell_ang": [[3.808, 0.0, 0.0], [0.0, 3.808, 0.0], [0.0, 0.0, 4.94]], "supercell_ang": [[-7.615, 7.615, 0.0], [-7.615, -7.615, 0.0], [7.615, 0.0, 9.879]], "atoms": ["H* 0.00 0.00 0.00 → 0.95 -0.19 1.47", "O* 0.00 -0.63 0.76 → -0.06 -0.84 1.69", "O* 2.09 0.75 1.49 → 1.96 0.46 1.25", "Sn* 0.00 0.73 2.52 → -0.40 0.92 2.97", "Sn* -2.20 -1.14 0.27 → -1.93 -1.04 0.42", "Sn* 2.20 -1.14 0.26 → 2.30 -1.31 -0.02", "Sn* 0.00 -3.10 2.72 → 0.04 -2.96 2.61", "Sn 0.00 0.76 -2.41 → 0.04 0.72 -2.34", "O -2.09 0.75 1.49 → -2.08 0.87 1.66", "O -1.79 -2.85 1.51 → -1.87 -2.97 1.47", "O 1.79 -2.85 1.51 → 1.85 -2.90 1.36", "O 0.00 2.55 1.47 → 0.05 2.52 1.59", "Sn 1.97 2.65 0.33 → 1.86 2.58 0.34", "Sn 3.91 0.80 2.65 → 3.83 0.66 2.53", "O 3.95 -1.18 1.57 → 3.98 -1.25 1.28"]}, "run_times": ["r²SCAN single point, in the DFT code, 2 runs (65 atoms): 9 to 11 s each on 16 vCPUs (AMD EPYC).", "HSE06 single point, in the DFT code, 2 runs (65 atoms): 48 to 57 s each on 16 vCPUs (AMD EPYC).", "RPA+ single point on r²SCAN's orbitals, in the DFT code, 2 runs (65 atoms): 1,021 to 1,066 s each on 32 vCPUs (AMD EPYC).", "RPA+ single point on HSE06's orbitals, in the DFT code, 2 runs (65 atoms): 1,318 to 1,575 s each on 32 vCPUs (AMD EPYC).", "CCSD(T) within RPA+ single point on HSE06's orbitals, in the DFT code, 2 runs (65 atoms): 3,037 to 3,182 s each on 32 vCPUs (AMD EPYC)."]}